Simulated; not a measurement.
{"formula": "C14H28Eu2N4O24", "space_group": "P-1", "property": "relaxed structure and formation energy", "method": {"name": "r²SCAN+rVV10", "program": "dft", "known_error": "On molecular and organic crystals with hydrogen in our tests, none with a Hubbard U, it put 14 formation energies 0.1 eV per atom below their measured enthalpies, and made volumes 5% too small, on average. Its competing phases and elements may have used any of our builds. Put on one zero, their energies agreed within 0.13 meV per atom in nine of ten, but about one magnetic run in fifty ended in another state."}, "notes": ["DFT took every step of the relaxation. No distortion of lower symmetry was looked for, except any that an order of spins or orbitals brings, so the crystal may be unstable against one.", "The hull is built from a list of measured and predicted phases of these elements, in the same method. Most of those were relaxed by a learned potential and then loosely by DFT, which in a few left the potential's cell as it was.", "The formula unit of a net moment is EuC₇O₁₂N₂H₁₄.", "The formation energy leaves out zero-point energy, which matters with so much hydrogen.", "An organic compound can lie far above the hull and still keep, since its bonds change only over high barriers.", "The groups are judged by their atoms' distances, and leave out bonds to metals.", "A label such as N1 counts that element's sites, in the structure's order.", "Our list of phases has no other structure of this formula, so none was compared.", "r²SCAN puts Eu's filled 4f levels too high, which narrows the gap of a compound of divalent Eu or closes it, and its volume can be 5% too small. It also binds trivalent Eu too weakly, by about 0.6 eV for each Eu atom beyond its usual error, in our test against measurement.", "Beside the open 4f shell of trivalent Ce, Eu or Yb, the gap in r²SCAN+rVV10 usually opens at the 4f levels, and was 4 to 8 times too narrow in our tests on five oxides.", "r²SCAN+rVV10 can choose the wrong magnetic order, or give one to a crystal that really has none."], "caution": "Some of these results are doubtful; see the notes after them.", "structure": {"cell": {"a": 5.982, "b": 9.302, "c": 13.443, "alpha": 67.9, "beta": 80.92, "gamma": 76.39}, "sites": [["N", "2i", 0.0557, 0.1465, 0.4423], ["N", "2i", 0.4029, 0.4641, 0.105], ["H", "2i", 0.0234, 0.9954, 0.1262], ["H", "2i", 0.1006, 0.2283, 0.1474], ["H", "2i", 0.011, 0.1766, 0.812], ["H", "2i", 0.3057, 0.1271, 0.2167], ["H", "2i", 0.3112, 0.7153, 0.8533], ["H", "2i", 0.3385, 0.0715, 0.5324], ["H", "2i", 0.405, 0.8429, 0.3399], ["H", "2i", 0.3856, 0.6491, 0.325], ["H", "2i", 0.5155, 1.0614, 0.8403], ["H", "2i", 0.3766, 0.1746, 0.9587], ["H", "2i", 0.4624, 0.7423, 0.1383], ["H", "2i", 0.6752, 0.9687, 0.2121], ["H", "2i", 0.4323, 0.4696, 0.7204], ["H", "2i", 0.494, 0.7082, 0.4436], ["Eu", "2i", 0.1645, 0.4052, 0.296], ["C", "2i", 0.0655, 0.6711, 0.0521], ["C", "2i", 0.1048, 0.4431, 0.5293], ["C", "2i", 0.1323, 0.8919, 0.5746], ["C", "2i", 0.1876, 0.0398, 0.5174], ["C", "2i", 0.2964, 0.5815, 0.0237], ["C", "2i", 0.2873, 0.7631, 0.6526], ["C", "2i", 0.395, 0.6178, 0.9185], ["O", "2i", -0.001, 0.3673, 0.8487], ["O", "2i", 0.0302, 0.0743, 0.8047], ["O", "2i", 0.0478, 0.2254, 0.0219], ["O", "2i", 0.1117, 0.424, 0.6258], ["O", "2i", 0.1664, 0.2114, 0.2138], ["O", "2i", 0.2167, 0.6347, 0.701], ["O", "2i", 0.2548, 0.378, 0.4745], ["O", "2i", 0.3586, 0.7539, 0.4018], ["O", "2i", 0.4113, 0.595, 0.271], ["O", "2i", 0.5067, 0.976, 0.2165], ["O", "2i", 0.4782, 0.7871, 0.663], ["O", "2i", 0.4669, 0.8382, 0.0748]], "relaxed_in": "r²SCAN+rVV10", "before_relaxation": {"source": "a measured one from the Crystallography Open Database", "space_group": "P-1", "cell": {"a": 6.091, "b": 9.961, "c": 13.361, "alpha": 68.87, "beta": 81.01, "gamma": 76.72}, "sites": [["N", "2i", 0.0609, 0.1352, 0.4468], ["N", "2i", 0.4062, 0.4533, 0.1065], ["H", "2i", 0.0056, 0.942, 0.2569], ["H", "2i", 0.1114, 0.2268, 0.1579], ["H", "2i", 0.2009, 0.133, 0.727], ["H", "2i", 0.2713, 0.1391, 0.2302], ["H", "2i", 0.2981, 0.6735, 0.8692], ["H", "2i", 0.3277, 0.0452, 0.5268], ["H", "2i", 0.3665, 0.7892, 0.3507], ["H", "2i", 0.418, 0.5791, 0.3368], ["H", "2i", 0.4432, 0.9947, 0.817], ["H", "2i", 0.4488, 0.1242, 0.9442], ["H", "2i", 0.4858, 0.7708, 0.156], ["H", "2i", 0.4872, 0.9855, 0.298], ["H", "2i", 0.4898, 0.5011, 0.7312], ["H", "2i", 0.4964, 0.6824, 0.4314], ["Eu", "2i", 0.1683, 0.3856, 0.3039], ["C", "2i", 0.0502, 0.6173, 0.0604], ["C", "2i", 0.0911, 0.4395, 0.5335], ["C", "2i", 0.1331, 0.8955, 0.5686], ["C", "2i", 0.1912, 0.0289, 0.5149], ["C", "2i", 0.2886, 0.5552, 0.0274], ["C", "2i", 0.2893, 0.7672, 0.6418], ["C", "2i", 0.385, 0.6014, 0.9217], ["O", "2i", 0.0136, 0.431, 0.8427], ["O", "2i", 0.032, 0.13, 0.7566], ["O", "2i", 0.0679, 0.2901, 0.0102], ["O", "2i", 0.0849, 0.4307, 0.6293], ["O", "2i", 0.1678, 0.214, 0.2151], ["O", "2i", 0.2148, 0.6484, 0.6849], ["O", "2i", 0.2245, 0.3627, 0.4865], ["O", "2i", 0.3625, 0.724, 0.4133], ["O", "2i", 0.4071, 0.5659, 0.2791], ["O", "2i", 0.476, 0.9576, 0.2372], ["O", "2i", 0.4795, 0.7844, 0.6523], ["O", "2i", 0.485, 0.7976, 0.0885]]}}, "values": {"formation_energy_eV_per_atom": -1.002, "energy_above_hull_meV_per_atom": 112, "cohesive_energy_eV_per_atom": 4.69, "band_gap_eV": 0.68, "gap_is_direct": true, "least_direct_gap_eV": 0.68, "density_g_per_cm3": 2.32, "volume_Å3_per_atom": 9.33, "magnetic_order": "antiferromagnetic", "kind_of_order_is_decided_in_this_method": false, "net_moment_μB_per_formula_unit": 0.0, "covalent_groups_of_non_metals_per_formula_unit": {"C6H2N2O4": 2, "H2O": 12, "C2O4": 1}, "dimensions_of_bonding": 3, "is_polar": false, "nearest_neighbours_Å": {"H–O": 0.97, "H–C": 1.08, "C–O": 1.25, "N–C": 1.32, "Eu–O": 2.39}, "neighbours": {"N1 and N2": "2 C at 1.32 to 1.34 Å (118° apart) and 1 Eu at 2.62 to 2.66 Å", "H1 and H10": "1 O at 0.97 Å, facing 1 O at 2.04 to 2.10 Å (O–H···O 149 to 174°)", "H2, H3, H7, H9, H11 and H14": "1 O at 0.97 to 0.99 Å, facing 1 O at 1.75 to 2.00 Å (O–H···O 165 to 179°)", "H4, H8, H12 and H13": "1 O at 0.98 to 1.00 Å, facing 1 O at 1.62 to 1.72 Å (O–H···O 159 to 173°)", "H5 and H6": "1 C at 1.08 Å", "Eu": "7 O at 2.39 to 2.46 Å and 2 N at 2.62 and 2.66 Å", "C1, C2 and C6": "2 O at 1.25 to 1.26 Å (125 to 126° apart) and 1 C at 1.49 to 1.54 Å", "C3 and C5": "1 N at 1.33 to 1.34 Å and 2 C at 1.39 to 1.51 Å", "C4 and C7": "1 H at 1.08 Å, 1 N at 1.32 to 1.33 Å and 1 C at 1.39 Å (N–C–C 121°)", "O1, O4, O6, O7 and O11": "1 C at 1.25 to 1.26 Å and 1 Eu at 2.39 to 2.45 Å", "O2, O8, O10 and O12": "2 H at 0.97 to 0.99 Å (104 to 106° apart)", "O3": "1 C at 1.25 Å", "O5 and O9": "2 H at 0.98 to 1.00 Å (104 to 106° apart) and 1 Eu at 2.44 to 2.46 Å"}, "lowest_mixture_of_other_formulas": [{"formula": "NH4HCO3", "space_group": "Pccn", "share_of_atoms": 0.556, "formation_energy_eV_per_atom": -0.965, "structure_is_from": "the Materials Project"}, {"formula": "H2O", "space_group": "R-3", "share_of_atoms": 0.167, "formation_energy_eV_per_atom": -1.067, "structure_is_from": "the Materials Project"}, {"formula": "Eu2(CO3)3", "space_group": "C2", "share_of_atoms": 0.13, "formation_energy_eV_per_atom": -2.217, "structure_is_by_analogy": true}, {"formula": "C", "share_of_atoms": 0.102}, {"formula": "EuCO3", "space_group": "Pnma", "share_of_atoms": 0.046, "formation_energy_eV_per_atom": -2.442, "structure_is_from": "the Materials Project"}], "energy_above_that_mixture_meV_per_atom": 112}, "measured": ["The calculation began from the structure of COD 7212798 (Ma et al., CrystEngComm, 2010, doi:10.1039/c0ce00135j)."], "notes_on_the_results": {"notes": ["The lowest orders that were compared lie within 1 meV per magnetic atom of each other, so in this method the crystal would order only below about 10 K, if at all, unless other pairs of spins couple more strongly.", "The crystal's relaxation moved far from the starting structure.", "Its volume ends 8% smaller and its cell's b ends 7% shorter than in the measured structure from which it began.", "Started from a learned potential's guess instead, DFT ends with 56 of the 72 atoms over 0.15 Å from the places that are given, by up to 1.61 Å for H, in a cell that is strained by up to 7%, and with other spins. That is 599 meV higher for all 72 atoms together, though on another k-mesh.", "The formation energy is relative to N₂ molecules, H₂ molecules, distorted bcc Eu (antiferromagnetic in r²SCAN+rVV10), graphite and O₂ molecules.", "Its Eu has a moment of about 6 μB, which marks it as trivalent, or nearly so. The real trivalent ion has no moment in its ground state, since its orbital moment, which is left out here, cancels its spin. r²SCAN+rVV10 also puts its one empty majority-spin 4f level at or just above the Fermi level, which closes any real gap or makes it far too narrow.", "The magnetic order is undecided, since the lowest states are too close to rank with confidence.", "The gap depends on the order: in r²SCAN+rVV10 and on the same k-points, another state, with a net moment of 6.0 μB per formula unit, has a gap that is 0.06 eV narrower.", "The band gap is direct, at the zone-boundary point k = (0.5, 0, 0.5). The conduction bands are as low at the zone-boundary point k = (0.5, 0.5, 0), to within 0.01 eV. Here k is in the reciprocal axes of the conventional cell."]}, "run_times": {"relaxation_and_ground_state": ["The learned potential PET-OMat, first guess at the structure, which DFT may not use (72 atoms): 53 s on 4 vCPUs (AMD EPYC).", "r²SCAN+rVV10 single point, 52 runs (spin-polarised): from 16 s (72 atoms, 36 k-points, light settings) to 2.1 min (72 atoms, 48 k-points, light settings) on 16 vCPUs, summing to 41 min.", "r²SCAN+rVV10 relaxation, 11 runs (spin-polarised): from 28 s (72 atoms, 18 k-points, 2 steps) to 8.6 min (72 atoms, 30 k-points, 20 steps) on 16 vCPUs (AMD EPYC), summing to 28 min.", "r²SCAN+rVV10 single point with band energies, 2 runs (72 atoms, 72 k-points, spin-polarised): 3.8 min (bands at 54 k-points) and 4.4 min (bands at 127 k-points) on 16 vCPUs (AMD EPYC).", "Together these used 21 vCPU-hours."]}}